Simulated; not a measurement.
{"formula": "Fe3Ge2", "space_group": "R-3m", "property": "orbital make-up of the electronic states", "method": {"name": "r²SCAN, with Löwdin's projections of the states", "program": "our DFT code", "known_error": "In our tests on 61 crystals, our DFT code and VASP agreed within 0.05 eV on a centre and 1 point on a share nine times in ten, but another choice of orbitals often changes a share by 10 to 60% of itself, and typically moves a centre by 0.1 eV, or by 0.3 for an early metal's d and 0.7 for a metal's p."}, "notes": ["Our DFT code projects the states on free atoms' orbitals, made orthogonal by Löwdin's method, and our own script averages over energy, so counts and shares are approximate.", "A shell's centre is the mean energy of the middle 80% of its filled states, over all its element's atoms, and its marks are the means around their 10% and 90% points. Its count includes its share of the bonds, so a formally empty shell has one too.", "Energies are from the Fermi level, and states are counted down to −12 eV, or −17 for Ge 4s and Ge 4p. A shell may have gaps between its marks, so its centre is a mean and needn't be a level. Weight in a distant band can pull a mark far out, and the centre too.", "Densities of states are of both spins, and are converged to about 5%, except beside narrow peaks and in dips. Those at the Fermi level are averaged over about 0.1 eV, so beside a steep edge they take in its tail.", "The rest of the states lies in shells that aren't named, such as most elements' outer s, or in no orbital, as between the atoms. Most metals' empty p shells aren't projected on, so their neighbours' counts and shares take in part of that weight.", "The remaining notes are on the crystal's structure and ground state.", "r²SCAN puts the magnetic metals Cr, Fe and Co too low in energy beside many of their compounds, so one that has been made can seem unstable, most of all where that element is among its competing phases.", "r²SCAN can give a metal moments that are too large, or that the real one lacks, and can choose the wrong order."], "structure": {"cell": {"a": 5.009, "c": 19.053}, "sites": [["Fe", "18h", 0.1649, 0.8351, 0.4398], ["Ge", "6c", 0, 0, 0.1153], ["Ge", "6c", 0, 0, 0.3325]], "relaxed_in": "r²SCAN", "starting_structure": "a guess, made by putting other elements into another crystal's structure, and relaxing or resizing it with learned potentials"}, "values": {"filled_shells": {"Fe 3d": {"electrons_per_atom": 6.8, "centre_eV": -2.78, "lower_mark_eV": -4.9, "upper_mark_eV": -0.9}, "Ge 4s": {"electrons_per_atom": 1.5, "centre_eV": -9.32, "lower_mark_eV": -11.4, "upper_mark_eV": -4.2}, "Ge 4p": {"electrons_per_atom": 3.0, "centre_eV": -3.92, "lower_mark_eV": -7.3, "upper_mark_eV": -1.1}}, "states_at_the_fermi_level_per_eV_per_atom": 0.51, "mean_states_per_eV_per_atom_in_ranges_from_the_fermi_level": {"−1.5 to 0 eV": 0.68, "−0.3 to 0 eV": 0.48, "0 to 0.3 eV": 0.48, "0 to 1.5 eV": 0.7}, "shares_at_the_fermi_level_percent": {"Fe 3d": 74, "Ge 4p": 20, "Ge 4s": 2, "the rest": 5}, "states_at_the_fermi_level_per_eV_per_atom_of_its_element": {"Fe 3d": 0.62, "Ge 4s": 0.022, "Ge 4p": 0.25}}, "ground_state": {"method": "r²SCAN", "program": "our DFT code", "energy_above_hull_meV_per_atom": 24, "magnetic_order": "antiferromagnetic"}, "notes_on_the_results": {"notes": ["Within 1.5 eV of the Fermi level the density of states, per eV and atom and averaged over about 0.1 eV, is highest (1.24) at the upper end of that range. Within 1.5 eV of the Fermi level it is lowest (0.38) at +0.45 eV."]}, "run_times": {"this_property": ["Our DFT code, r²SCAN single point with density of states (20 atoms, 8×8×8 k-mesh, 15×15×15 k-mesh for the density of states, spin-polarised): 2.6 min on 16 vCPUs (AMD EPYC)."]}}